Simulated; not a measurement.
{"formula": "CdGa2Cl4", "space_group": "Pbam", "property": "effective masses", "method": {"name": "r²SCAN+rVV10 without spin–orbit coupling or phonons, as the bare bands' conductivity masses, averaged over each edge's carriers at 300 K", "program": "The DFT code and BoltzTraP2 26.3.1", "known_error": "In our tests against HSE06 with spin–orbit coupling, r²SCAN's mean masses were 8% off for the electrons of 12 semiconductors and 13% off for the holes of nine, which were mostly too light."}, "notes": ["A carrier's mass is the harmonic mean over directions.", "The distance to the next band is the least at one k-point, among the states within 0.1 eV of the edge.", "Coordinates of k are in the reciprocal axes of the conventional cell.", "The remaining notes are on the crystal's structure and ground state.", "The gap of a halide in r²SCAN+rVV10 is typically 25 to 35% too narrow, by our tests."], "caution": "Some of these results are doubtful; see the notes after them.", "values": {"electron_mass_mₑ": 0.67, "electron_masses_by_direction_mₑ": {"along c": 0.33, "along a": 0.77, "along b": 8.9}, "electron_density_of_states_mass_mₑ": 1.7, "effective_density_of_conduction_states_at_300_K_per_cm3": 5.5e+19, "conduction_bottom_at": "near k = (0.08, 0, 0.5)", "distance_to_the_next_conduction_band_eV": 0.0, "hole_mass_mₑ": 1.3, "hole_masses_by_direction_mₑ": {"along a": 0.84, "along c": 0.96, "along b": 6.2}, "hole_density_of_states_mass_mₑ": 2.0, "effective_density_of_valence_states_at_300_K_per_cm3": 7.1e+19, "valence_top_at": "Γ", "distance_to_the_next_valence_band_eV": 0.0}, "structure": {"cell": {"a": 8.288, "b": 11.5, "c": 3.913}, "sites": [["Cd", "2a", 0, 0, 0], ["Ga", "4h", 0.1118, 0.3127, 0.5], ["Cl", "4g", 0.1444, 0.8004, 0], ["Cl", "4h", 0.1876, 0.0778, 0.5]], "relaxed_in": "r²SCAN+rVV10", "starting_structure": "a calculated one from the Alexandria database"}, "ground_state": {"method": "r²SCAN+rVV10", "program": "dft", "energy_above_hull_meV_per_atom": 109, "magnetic_order": "none"}, "notes_on_the_results": {"notes": ["HSE06 puts the conduction bottom at zone-boundary point k = (0, 0, 0.5), so the electrons' masses may differ from these.", "HSE06 puts the valence top at zone-boundary point k = (0, 0, 0.5), so the holes' masses may differ from these."]}, "run_times": {"this_property": ["r²SCAN+rVV10 single point with band energies, 6 runs (14 atoms, 24 k-points): from 7 s (bands at 36 k-points) to 38 s (bands at 126 k-points) on 16 vCPUs (Intel Xeon), summing to 2.6 min.", "r²SCAN+rVV10 single point with band energies (14 atoms, 24 k-points, bands at 1 k-point): 11 s on 4 vCPUs (Intel Xeon).", "BoltzTraP2, band interpolation and Boltzmann transport (14 atoms, 4 bands, 538 irreducible k-points): 10 s on 4 vCPUs (Intel Xeon).", "Together these used 44 vCPU-minutes."]}}